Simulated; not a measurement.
{"formula": "Y2FeIr4Ge3", "space_group": "P-4m2", "property": "vacancy", "of": {"defect": "Fe vacancy", "charge": 0}, "method": {"name": "r²SCAN supercell, relaxed in a fixed cell", "program": "dft", "known_error": "In 25 pure metals the vacancy's energy was 0.3 eV from the measured one on average and up to 1.1 eV off; no alloy or metallic compound was checked, and of magnetic compounds only two oxides, whose O vacancies were 0.3 and 0.9 eV too high."}, "notes": ["It is in an antiferromagnetic supercell of 80 atoms that repeats every 11.0 Å.", "In the compound the chemical potential of Fe is at most its element's, and wherever it is lower, the vacancy costs less by as much.", "The values leave out spin–orbit coupling.", "The remaining notes are on the crystal's structure and ground state.", "r²SCAN puts the magnetic metals Cr, Fe and Co too low in energy beside many of their compounds, so one that has been made can seem unstable, most of all where that element is among its competing phases.", "r²SCAN can give a metal moments that are too large, or that the real one lacks, and can choose the wrong order."], "structure": {"cell": {"a": 4.135, "c": 10.228}, "sites": [["Y", "2g", 0, 0.5, 0.2513], ["Fe", "1a", 0, 0, 0], ["Ir", "1c", 0.5, 0.5, 0.5], ["Ir", "1d", 0, 0, 0.5], ["Ir", "2g", 0, 0.5, 0.8684], ["Ge", "1b", 0.5, 0.5, 0], ["Ge", "2g", 0, 0.5, 0.6328]], "relaxed_in": "r²SCAN", "starting_structure": "a calculated one from the Alexandria database"}, "values": {"formation_energy_with_its_atom_put_in_its_element_eV": 0.96, "the_same_with_no_atom_moved_eV": 1.21, "element_as": "ferromagnetic bcc Fe (space group Im-3m)", "change_of_net_moment_muB": 4.0}, "ground_state": {"method": "r²SCAN", "program": "dft", "energy_above_hull_meV_per_atom": 48, "magnetic_order": "antiferromagnetic"}, "notes_on_the_results": {"notes": ["Relaxing moves the nearest atoms: 4 Ir by 0.65 Å inwards on average; 4 Ge by 0.09 Å outwards. The distances that shorten by 0.4 Å or more, to under 3.6 Å, are 4 Ir–Ir from 3.97 to 2.94 Å and 2 Ir–Ir from 4.14 to 3.03 Å.", "A learned potential (PET-OMat) gave DFT its first guess, and found no other low minimum by pushing the atoms around this vacancy. Also relaxed: the same site from the undistorted crystal, 0.17 eV higher (its largest move is Ir's 0.08 Å)."]}, "run_times": {"this_property": ["The learned potential PET-OMat, relaxations of a supercell with a vacancy (79 atoms, 1 defect position): 55 s on 16 vCPUs (AMD EPYC).", "r²SCAN relaxation in a fixed cell, 3 runs (12 k-points, spin-polarised, 5 steps): from 2.7 min to 4.8 min (both of those: 79 atoms) on 16 vCPUs (Intel Xeon), summing to 11 min.", "r²SCAN single point, 4 runs (spin-polarised): from 3.4 min (20 atoms, 480 k-points) to 24 min (79 atoms, 120 k-points) on 16 vCPUs, summing to 50 min.", "r²SCAN single point (20 atoms, 48 k-points, spin-polarised): 1.8 min on 4 vCPUs (Intel Xeon).", "Together these used 17 vCPU-hours.", "Its runs, timed or not, include those on the perfect crystal, but not any shared ones behind its element's energy."]}}